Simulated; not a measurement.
{"property": "formation energy and charge levels of a defect in a 2D semiconductor or insulator", "host": "monolayer h-BN (honeycomb)", "formula": "BN", "defect": "Se on a site of N beside Se on a site of N", "symbol": "Se_N–Se_N", "series": ["Atoms on a site of N, beside another of the same, in monolayer h-BN, with what is put in changing", "Monolayers with Se on the site of an anion beside Se on the site of an anion, with the host changing"], "method": "Plane-wave PAW DFT in our DFT code, on a free-standing monolayer that repeats only in its plane, with no symmetry and no vibrations. r²SCAN+rVV10 made 72 rough relaxations in a cell of 50 sites at one k-point, from different sites, remade bonds, random moves and net spins, and from the lowest neutral shapes among 120 relaxations in a learned potential. The search had no starts from the learned potential PET-MAD. In 3,051 other cases its starts gave a neutral form over 0.1 eV (4% of a typical gap) below the other first starts' in 1.0%, and such a form of another defect in 2.4%. That test covered only neutral states. r²SCAN+rVV10 relaxed the lowest few at each charge in the main cell of 162 sites at Γ, and HSE06, which has no dispersion here, relaxed the lowest few of those, and each charge's shape at the next. r²SCAN+rVV10 also tried HSE06's lowest. rev-vdW-DF2 relaxed only r²SCAN+rVV10's lowest, or failing that HSE06's. Each of these three functionals has its own lattice, which is held. Forces were brought under 0.025 eV/Å. The charges from −2 to +2 were tried. The screened hybrid is a single point on HSE06's structure. It is r²SCAN with a share of exact exchange that follows the sheet's calculated screening, from 18% at short range to 100% at long range. Spin–orbit coupling is only in the values that name it, which are single points with any moment along the normal. Each listed charge's lowest state in the main cell was tested by our DFT code's search for lower electronic states. A charged cell is corrected to a lone defect by our own form of the dielectric-slab correction (after Komsa and others, Phys. Rev. X 4, 031044), with r²SCAN+rVV10's static polarisabilities and the far atoms' potentials.", "lab_check_and_known_error": "This kind missed its lab check for levels, sites and ionisation energies, and passed it for the type of doping. The levels were measured by tunnelling in Mo and W dichalcogenides on substrates, while these sheets are free, and are themselves uncertain by 0.1 to 0.35 eV. With spin–orbit shifts added, HSE06's one-electron levels missed 21 measured depths by 0.30 eV on average (14% of the gap, against a mark of 10%), mostly by being shallower, and ordered 87% of clearly different pairs rightly. Its charge transition levels missed 12 by 0.29 eV (15%), the screened hybrid's by 0.27 (14%), and both ordered only 55% rightly. HSE06 had the measured type of doping in 24 of 26 cases, and the site, shape or spin in 10 of 14, some of them measured on thicker crystals, and two hosts' ionisation energies missed by 3% on average. Before doubtful measurements were set aside those were 25 of 29, 10 of 15 and, for three hosts, 6%. No formation energy was checked against a measurement. In r²SCAN+rVV10, and mostly in Mo and W dichalcogenides, a cell about twice as large moved formation energies and levels by 0.02 eV on average (under 1% of the mean energy or gap), though a shallow carrier's can move by 0.2. In that functional VASP repeated 49 formation energies to 0.02 eV on average (0.7% of their mean size), and 99 levels to under 0.01 eV (0.3% of the gap). In 59 cases from across this kind, a search with three times the starts found an HSE06 state that was over 0.1 eV lower (4% of a typical gap) at 10 of 195 charges, by up to 0.85 eV, though at none in a Mo or W dichalcogenide.", "definitions": "A defect counts as named while its guests stay near their sites and no other atom leaves its own by most of a bond. Other defects of the same atoms, such as swaps, weren't searched in full. Charge transition levels are thermodynamic, between the lowest shapes and spins found at each charge, and include the weakly screened energy of charging a sheet in vacuum. Of the band gaps, only the screened hybrid's and G₀W₀'s have that energy too, so a level just beyond another method's edge (a negative depth) can be inside a free sheet's gap. The screened hybrid's depths can be a few tenths of an eV too large, as its gap is mostly wider than G₀W₀'s and lacks spin–orbit coupling. A substrate or a dielectric would narrow the gap, and make donors and acceptors shallower. A carrier spreads over the cell if its mean weight on the outer half of the atoms is over 60% of that on all. A charge that is only such a carrier isn't counted, and a method that doesn't hold a charge has no value for its levels. A defect that is positive at mid-gap acts as a donor, and one that is negative as an acceptor, while a neutral one may still be a deep trap. There two charges are given where a level lies within 0.1 eV, and a neutral defect's spread carrier counts as given up. The screening length is 2π times the in-plane polarisability. One-electron levels are Kohn–Sham eigenvalues above that method's valence band, aligned by the far atoms with no charge correction. They're among the ten bands on either side of the last filled one, less those that spread over the cell. Without spin or spin–orbit coupling each holds two electrons. HSE06's solid reservoirs have r²SCAN+rVV10's cells, which are scaled to its own minimum unless they hold layers, chains or molecules. In a limit that is rich in one of the host's elements, the monolayer sets the other's, and no further compound is considered. A method in which the monolayer is unstable against its elements has no such limits. Heights count from the bent sheet, and nearest atoms are in Å from the defect's middle, with z along the normal. Moments are Hirshfeld's. A small v is a vacancy.", "notes": ["The bottom of this sheet's conduction band is a weakly bound state near the vacuum level, so depths from it are less sure.", "Se_N–Se_N(+2) bends or strains the whole cell, so its energy depends on the cell's size.", "Se_N–Se_N(+1) bends or strains the whole cell, so its energy depends on the cell's size.", "Se_N–Se_N(-1) bends or strains the whole cell, so its energy depends on the cell's size.", "Se_N–Se_N(-2) fits the model of its charge poorly, so its correction is less sure."], "host_values": {"lattice_constants_Å": {"HSE06": [2.495], "r²SCAN+rVV10": [2.499], "rev-vdW-DF2": [2.509]}, "bonds_in_HSE06_Å": {"B–N": [1.44]}, "band_gap_eV": {"HSE06": 5.67, "screened hybrid": 7.72, "r²SCAN+rVV10": 5.21, "rev-vdW-DF2": 4.36, "r²SCAN+rVV10 with spin–orbit coupling": 5.21, "G₀W₀ from r²SCAN, on HSE06's structure": 7.34}, "valence_band_from_the_vacuum_eV": {"HSE06": -6.57, "screened hybrid": -7.85, "r²SCAN+rVV10": -6.04, "rev-vdW-DF2": -5.97, "r²SCAN+rVV10 with spin–orbit coupling": -6.04}, "static_screening_length_in_r²SCAN+rVV10_Å": 8.6, "formation_energy_eV_per_formula_unit": {"HSE06": -2.67, "r²SCAN+rVV10": -2.69, "rev-vdW-DF2": -2.55}}, "formation_energy_when_neutral_eV": {"caution": "Some of these results are doubtful; see the notes after them.", "from solid Se (P3_121) and N₂ gas": {"HSE06": 8.73, "r²SCAN+rVV10": 9.05, "rev-vdW-DF2": 8.83}, "on the two limits": "They are lower bounds, since a guest's own compounds with the host's elements may form first, which can raise them by several eV.", "B-rich, with Se from solid Se (P3_121)": {"HSE06": 3.39, "r²SCAN+rVV10": 3.67, "rev-vdW-DF2": 3.73}, "N-rich, with Se from solid Se (P3_121)": {"HSE06": 8.73, "r²SCAN+rVV10": 9.05, "rev-vdW-DF2": 8.83}, "notes_on_the_results": {"caution": ["The defect bends or strains the whole cell, so its energies depend on the cell's size, and a substrate would change them."]}}, "energy_to_part_it_into_its_two_neutral_defects_eV": {"HSE06": 2.6, "r²SCAN+rVV10": 2.45, "rev-vdW-DF2": 2.37}, "charge_with_the_Fermi_level_at_mid_gap": {"HSE06": "0", "screened hybrid": "0", "r²SCAN+rVV10": "0", "rev-vdW-DF2": "0"}, "charges_stable_within_the_gap": {"HSE06": [2, 1, 0, -1], "screened hybrid": [2, 1, 0, -1]}, "charge_transition_levels": [{"transition": "(+2/+1)", "from_the_vacuum_eV": {"HSE06": -6.02, "screened hybrid": -6.21, "r²SCAN+rVV10": -6.06, "rev-vdW-DF2": -6.16, "r²SCAN+rVV10 with spin–orbit coupling": -6.06}, "above_the_valence_band_eV": {"HSE06": 0.55, "screened hybrid": 1.63, "r²SCAN+rVV10": -0.02, "rev-vdW-DF2": -0.19, "r²SCAN+rVV10 with spin–orbit coupling": -0.02}, "below_the_conduction_band_eV": {"HSE06": 5.12, "screened hybrid": 6.09, "r²SCAN+rVV10": 5.22, "rev-vdW-DF2": 4.55, "r²SCAN+rVV10 with spin–orbit coupling": 5.22}}, {"transition": "(+1/0)", "from_the_vacuum_eV": {"HSE06": -5.49, "screened hybrid": -5.49, "r²SCAN+rVV10": -5.41, "rev-vdW-DF2": -5.65, "r²SCAN+rVV10 with spin–orbit coupling": -5.41}, "above_the_valence_band_eV": {"HSE06": 1.08, "screened hybrid": 2.36, "r²SCAN+rVV10": 0.63, "rev-vdW-DF2": 0.33, "r²SCAN+rVV10 with spin–orbit coupling": 0.63}, "below_the_conduction_band_eV": {"HSE06": 4.59, "screened hybrid": 5.36, "r²SCAN+rVV10": 4.57, "rev-vdW-DF2": 4.04, "r²SCAN+rVV10 with spin–orbit coupling": 4.57}}, {"transition": "(0/-1)", "from_the_vacuum_eV": {"HSE06": -1.15, "screened hybrid": -1.18, "r²SCAN+rVV10": -1.27, "rev-vdW-DF2": -1.52, "r²SCAN+rVV10 with spin–orbit coupling": -1.27}, "above_the_valence_band_eV": {"HSE06": 5.42, "screened hybrid": 6.66, "r²SCAN+rVV10": 4.77, "rev-vdW-DF2": 4.45, "r²SCAN+rVV10 with spin–orbit coupling": 4.77}, "below_the_conduction_band_eV": {"HSE06": 0.25, "screened hybrid": 1.06, "r²SCAN+rVV10": 0.44, "rev-vdW-DF2": -0.09, "r²SCAN+rVV10 with spin–orbit coupling": 0.44}}, {"transition": "(-1/-2)", "from_the_vacuum_eV": {"HSE06": -0.04, "screened hybrid": 0.05, "r²SCAN+rVV10": -0.04, "rev-vdW-DF2": -0.36, "r²SCAN+rVV10 with spin–orbit coupling": -0.04}, "above_the_valence_band_eV": {"HSE06": 6.53, "screened hybrid": 7.9, "r²SCAN+rVV10": 6.0, "rev-vdW-DF2": 5.62, "r²SCAN+rVV10 with spin–orbit coupling": 6.0}, "below_the_conduction_band_eV": {"HSE06": -0.86, "screened hybrid": -0.18, "r²SCAN+rVV10": -0.8, "rev-vdW-DF2": -1.25, "r²SCAN+rVV10 with spin–orbit coupling": -0.8}}], "agreement_of_the_methods": "HSE06, r²SCAN+rVV10 and rev-vdW-DF2 agree on the sign of the formation energy from the elements, and span 0.32 eV, or 4% of the largest. HSE06, screened hybrid, r²SCAN+rVV10 and rev-vdW-DF2 agree on its charge at mid-gap. From the vacuum, the 4 functionals' (+2/+1) levels span 0.19 eV, or 3% of HSE06's gap. From the vacuum, the 4 functionals' (+1/0) levels span 0.24 eV, or 4% of HSE06's gap. From the vacuum, the 4 functionals' (0/-1) levels span 0.37 eV, or 7% of HSE06's gap. From the vacuum, the 4 functionals' (-1/-2) levels span 0.41 eV, or 7% of HSE06's gap.", "states": [{"charge": 2, "method": "HSE06", "net_spin_μB": 0, "structure": "One Se lies 1.40 Å along the normal and 0.32 Å sideways from a site of N, with 3 B at 1.97, 2.01 and 2.06 Å. One Se lies 1.40 Å along the normal and 0.32 Å sideways from a site of N, with 3 B at 1.97, 2.00 and 2.06 Å. The two sites are 2.50 Å apart. The sheet bends by 1.3 Å across the cell. The Se and the other Se are 3.14 Å apart.", "Bader_charges_e": ["Se -0.80", "Se -0.80"], "one_electron_levels_in_the_gap_eV": {"HSE06": ["3.05: empty, 70% on B, 16% on N, 14% on Se", "3.53: empty, 73% on B, 19% on N, 8% on Se", "3.96: empty, 64% on B, 19% on N, 17% on Se", "4.37: empty, 53% on B, 32% on Se, 15% on N", "4.53: empty, 68% on B, 18% on N, 14% on Se", "4.92: empty, 55% on B, 23% on Se, 21% on N", "5.14: empty, 51% on B, 31% on N, 19% on Se", "5.19: empty, 61% on B, 23% on N, 16% on Se", "5.38: empty, 65% on B, 23% on N, 12% on Se", "5.51: empty, 61% on B, 23% on N, 16% on Se"], "r²SCAN+rVV10 with spin–orbit coupling": ["2.33 (×2): empty", "2.80 (×2): empty", "3.23 (×2): empty", "3.65 (×2): empty", "3.77 (×2): empty", "4.20 (×2): empty", "4.46 (×2): empty", "4.56 (×2): empty", "4.66 (×2): empty", "4.75 (×2): empty"]}, "charge_correction_eV": 3.63, "nearest_atoms": ["Se 0.78 -1.36 2.44", "Se -0.79 1.36 2.44", "B -0.90 -0.52 1.86", "B 0.66 -2.82 1.07", "B -2.11 1.98 1.07", "B 2.11 -0.28 1.30", "B 0.81 1.97 1.30", "N -1.91 3.30 0.65", "N 1.90 -3.30 0.65", "N 3.16 -1.08 0.84", "N 0.65 3.28 0.84", "N -3.18 1.11 0.79", "N -0.63 -3.31 0.79", "N 1.96 1.13 1.14", "N -1.94 -1.12 1.19", "B -0.63 4.01 0.64", "B 3.15 -2.55 0.65"], "next_states_found": [{"higher_by_eV": {"HSE06": 0.45}, "net_spin_μB": 0, "structure": "One Se lies 1.26 Å along the normal and 0.29 Å sideways from a site of N, with 3 B at 1.97, 1.99 and 2.04 Å. One Se lies 1.26 Å along the normal and 0.28 Å sideways from a site of N, with 3 B at 1.97, 1.99 and 2.05 Å. The two sites are 2.49 Å apart. The sheet bends by 0.8 Å across the cell. The Se and the other Se are 3.50 Å apart."}]}, {"charge": 1, "method": "HSE06", "net_spin_μB": 1, "structure": "One Se lies 1.53 Å along the normal and 0.25 Å sideways from a site of N, with 3 B at 2.00, 2.04 and 2.17 Å. One Se lies 1.22 Å along the normal and 0.34 Å sideways from a site of N, with 3 B at 1.98 and 2.02 (×2) Å. Around a taken site of N, B–B has closed from 2.50 to 2.10 Å. The two sites are 2.50 Å apart. The sheet bends by 0.7 Å across the cell. The Se and the other Se are 3.55 Å apart.", "largest_moments_μB": ["B 0.30", "Se 0.23", "B 0.17", "N 0.06"], "Bader_charges_e": ["Se -0.65", "Se -0.84"], "one_electron_levels_in_the_gap_eV": {"HSE06": ["0.95: up, filled, 53% on B, 26% on Se, 21% on N", "4.28: up, empty, 73% on B, 18% on N, 10% on Se", "4.64: up, empty, 66% on B, 19% on N, 15% on Se", "5.18: up, empty, 63% on B, 19% on Se, 18% on N", "5.41: up, empty, 50% on B, 33% on Se, 17% on N", "5.59: up, empty, 51% on B, 34% on N, 16% on Se", "2.93: down, empty, 62% on B, 24% on Se, 14% on N", "4.30: down, empty, 73% on B, 18% on N, 10% on Se", "4.72: down, empty, 66% on B, 19% on N, 15% on Se", "5.22: down, empty, 63% on B, 19% on Se, 18% on N", "5.50: down, empty, 51% on B, 28% on Se, 20% on N", "5.62: down, empty, 53% on B, 33% on N, 13% on Se"], "r²SCAN+rVV10 with spin–orbit coupling": ["0.84: filled", "2.41: empty", "3.51: empty", "3.55: empty", "3.90: empty", "3.98: empty", "4.42: empty", "4.46: empty", "4.63: empty", "4.77: empty", "4.91: empty", "4.97 (×2): empty", "5.01: empty", "5.17 (×2): empty"]}, "charge_correction_eV": 0.89, "nearest_atoms": ["Se 0.38 -0.95 -1.60", "Se -0.35 0.91 1.33", "B -0.55 -0.75 0.21", "B 0.49 -2.54 -0.12", "B -1.98 1.85 0.57", "B 0.85 1.90 0.12", "B 2.00 -0.23 -0.67", "N 1.80 -3.17 -0.06", "N -1.86 3.25 0.35", "N -3.13 1.07 0.39", "N -1.93 -1.17 0.25", "N 3.13 -1.03 -0.41", "N 0.67 3.29 0.03", "N -0.71 -3.29 0.01", "N 1.95 1.17 -0.38", "B 3.08 -2.48 -0.21", "B -0.61 3.98 0.19", "B -3.14 -0.40 0.32"], "next_states_found": [{"higher_by_eV": {"HSE06": 0.18}, "net_spin_μB": 1, "structure": "One B lies 1.28 Å along the normal and 0.51 Å sideways from a site of B, with 1 N at 1.46 Å and 2 Se at 2.01 Å. One Se lies 1.52 Å along the normal and 0.30 Å sideways from a site of N, with 3 B at 1.99, 2.01 and 2.03 Å. One Se lies 1.52 Å along the normal and 0.30 Å sideways from a site of N, with 3 B at 1.99, 2.01 and 2.03 Å. The sheet bends by 1.0 Å across the cell. The Se and the other Se are 3.09 Å apart."}, {"higher_by_eV": {"HSE06": 0.2}, "net_spin_μB": 1, "structure": "One Se lies 1.45 Å along the normal and 0.30 Å sideways from a site of N, with 3 B at 1.99 and 2.03 (×2) Å. One Se lies 1.45 Å along the normal and 0.29 Å sideways from a site of N, with 3 B at 1.99 and 2.03 (×2) Å. The two sites are 2.50 Å apart. The sheet bends by 1.2 Å across the cell. The Se and the other Se are 3.09 Å apart."}]}, {"charge": 0, "method": "HSE06", "net_spin_μB": 0, "structure": "One Se lies 1.78 Å along the normal and 0.52 Å sideways from a site of N, with 2 B at 1.99 and 2.08 Å. From it, that site's other neighbours are 1 B at 2.81 Å. One Se lies 1.21 Å along the normal and 0.36 Å sideways from a site of N, with 3 B at 1.96, 2.02 and 2.13 Å. The two sites are 2.50 Å apart. Of the host's atoms, these have drawn together: B–B from 2.50 to 1.76 Å. The sheet bends by 0.6 Å across the cell. The Se and the other Se are 3.51 Å apart.", "Bader_charges_e": ["Se -0.72", "Se -0.84"], "one_electron_levels_in_the_gap_eV": {"HSE06": ["0.54: filled, 39% on Se, 34% on N, 27% on B", "1.48: filled, 63% on Se, 27% on B, 10% on N", "5.11: empty, 71% on B, 18% on N, 11% on Se", "5.38: empty, 72% on B, 17% on N, 11% on Se"], "r²SCAN+rVV10 with spin–orbit coupling": ["0.46 (×2): filled", "1.34 (×2): filled", "4.33 (×2): empty", "4.60 (×2): empty", "5.17 (×2): empty"]}, "nearest_atoms": ["Se 0.34 -0.69 -1.78", "Se -0.35 0.79 1.33", "B -0.37 -0.98 0.15", "B 0.47 -2.52 0.35", "B -1.93 1.76 0.53", "B 0.86 1.83 0.19", "B 1.95 -0.27 -0.70", "N 1.78 -3.20 0.20", "N -1.83 3.17 0.35", "N -3.09 0.99 0.30", "N -1.85 -1.26 0.23", "N 3.09 -1.09 -0.38", "N 0.69 3.23 0.10", "N 1.97 1.11 -0.28", "N -0.69 -3.38 0.40", "B 3.04 -2.52 -0.09", "B -3.06 -0.49 0.24", "B -0.58 3.91 0.21"], "next_states_found": [{"higher_by_eV": {"HSE06": 1.23}, "net_spin_μB": 0, "structure": "One Se lies 1.08 Å along the normal and 0.27 Å sideways from a site of N, with 3 B at 1.96, 1.99 and 2.05 Å. One Se lies 2.32 Å along the normal and 0.72 Å sideways from a site of N, with 1 B at 1.93 Å. From it, that site's other neighbours are 2 B at 3.03 and 3.07 Å. The two sites are 2.50 Å apart. Of the host's atoms, these have drawn together: B–B from 2.50 to 1.82 Å. The sheet bends by 1.0 Å across the cell. The Se and the other Se are 3.04 Å apart."}]}, {"charge": -1, "method": "HSE06", "net_spin_μB": 1, "structure": "One Se lies 1.44 Å along the normal and 0.41 Å sideways from a site of N, with 3 B at 2.05 (×2) and 2.09 Å. One Se lies 1.73 Å along the normal and 0.37 Å sideways from a site of N, with 2 B at 1.97 and 2.14 Å. From it, that site's other neighbours are 1 B at 2.66 Å. The two sites are 2.50 Å apart. Of the host's atoms, these have drawn together: B–B from 2.50 to 1.75 Å. The sheet bends by 0.8 Å across the cell. The Se and the other Se are 3.60 Å apart.", "largest_moments_μB": ["B 0.32", "B 0.18", "Se 0.17"], "Bader_charges_e": ["Se -0.83", "Se -0.76"], "one_electron_levels_in_the_gap_eV": {"HSE06": ["0.06: up, filled, 71% on N, 21% on B, 8% on Se", "0.15: up, filled, 75% on N, 17% on B, 8% on Se", "0.26: up, filled, 66% on N, 23% on B, 11% on Se", "0.54: up, filled, 47% on N, 27% on Se, 26% on B", "1.28: up, filled, 48% on Se, 28% on B, 24% on N", "2.22: up, filled, 56% on Se, 32% on B, 12% on N", "4.07: up, filled, 63% on B, 21% on Se, 16% on N", "0.08: down, filled, 75% on N, 18% on B, 7% on Se", "0.17: down, filled, 72% on N, 19% on B, 10% on Se", "0.27: down, filled, 65% on N, 23% on B, 11% on Se", "0.62: down, filled, 47% on N, 28% on Se, 25% on B", "1.31: down, filled, 47% on Se, 28% on B, 24% on N", "2.27: down, filled, 58% on Se, 30% on B, 11% on N"], "r²SCAN+rVV10 with spin–orbit coupling": ["0.07 (×2): filled", "0.15 (×2): filled", "0.28 (×2): filled", "0.53: filled", "0.62: filled", "1.20 (×2): filled", "2.09: filled", "2.13: filled", "3.69: filled", "5.13: empty"]}, "charge_correction_eV": 0.96, "nearest_atoms": ["Se 0.65 -0.68 -1.28", "Se -0.64 0.70 1.78", "B -0.98 0.14 -0.25", "B 0.65 -2.44 -0.23", "B -1.90 1.62 -0.37", "B 1.91 -0.36 0.31", "B 0.74 1.79 0.90", "N -1.84 3.11 -0.21", "N -0.62 -3.15 -0.11", "N 1.89 -3.20 -0.12", "N -1.98 -1.00 -0.29", "N 0.62 3.19 0.48", "N 3.17 -1.09 0.24", "N 1.95 1.07 0.65", "N -3.24 1.06 -0.46", "B -0.63 3.84 0.12", "B -1.89 -2.42 -0.19", "B 3.15 -2.51 0.04"], "next_states_found": [{"higher_by_eV": {"HSE06": 0.58}, "net_spin_μB": 1, "structure": "One B lies 0.99 Å along the normal and 0.48 Å sideways from a site of B, with 2 N at 1.48 and 1.51 Å and 1 Se at 1.89 Å. One Se lies 1.17 Å along the normal and 0.33 Å sideways from a site of N, with 3 B at 1.97, 2.00 and 2.08 Å. One Se lies 2.77 Å from the sheet's middle plane, leaning from its nearest atom, with 1 B at 1.89 Å. A site of N is empty, and around it B–B is 1.72 Å, against 2.50 Å in the perfect sheet. Of the host's atoms, these have drawn together: B–B from 2.50 to 1.72 Å. The sheet bends by 1.1 Å across the cell. The Se and the other Se are 3.27 Å apart."}, {"higher_by_eV": {"HSE06": 0.77}, "net_spin_μB": 1, "structure": "One B lies 1.33 Å along the normal and 0.41 Å sideways from a site of B, with 1 N at 1.43 Å and 2 Se at 1.93 and 2.00 Å. One Se lies 1.78 Å along the normal and 0.19 Å sideways from a site of N, with 3 B at 2.00, 2.03 and 2.21 Å. One Se lies 2.37 Å along the normal and 0.72 Å sideways from a site of N, with 2 B at 1.93 and 2.34 Å. From it, that site's other neighbours are 1 B at 3.04 Å. Around a taken site of N, B–B has closed from 2.50 to 1.96 Å. The sheet bends by 0.5 Å across the cell. The Se and the other Se are 3.28 Å apart."}]}, {"charge": -2, "method": "HSE06", "net_spin_μB": 0, "structure": "One B lies 1.48 Å along the normal and 0.44 Å sideways from a site of B, with 1 N at 1.45 Å and 2 Se at 1.97 Å. One Se lies 2.27 Å along the normal and 0.61 Å sideways from a site of N, with 2 B at 1.97 and 2.21 Å. From it, that site's other neighbours are 1 B at 2.91 Å. One Se lies 2.27 Å along the normal and 0.61 Å sideways from a site of N, with 2 B at 1.97 and 2.21 Å. From it, that site's other neighbours are 1 B at 2.90 Å. Around a taken site of N, B–B has closed from 2.50 to 1.94 Å. Around a taken site of N, B–B has closed from 2.50 to 1.94 Å. The sheet bends by 0.4 Å across the cell. The Se and the other Se are 3.38 Å apart.", "Bader_charges_e": ["B +1.39", "Se -0.83", "Se -0.83"], "one_electron_levels_in_the_gap_eV": {"HSE06": ["0.08: filled, 80% on N, 18% on B", "0.23: filled, 80% on N, 18% on B", "0.49: filled, 76% on N, 19% on B, 5% on Se", "0.56: filled, 66% on N, 32% on B", "0.75: filled, 76% on N, 22% on B", "0.93: filled, 46% on Se, 33% on B, 21% on N", "2.13: filled, 69% on Se, 16% on B, 14% on N", "2.68: filled, 47% on B, 34% on Se, 20% on N", "2.83: filled, 42% on B, 38% on Se, 19% on N", "3.11: filled, 77% on Se, 17% on B, 6% on N"], "r²SCAN+rVV10 with spin–orbit coupling": ["0.09 (×2): filled", "0.24 (×2): filled", "0.50 (×2): filled", "0.59 (×2): filled", "0.76 (×2): filled", "0.85 (×2): filled", "2.01 (×2): filled", "2.51 (×2): filled", "2.66 (×2): filled", "2.93 (×2): filled"]}, "charge_correction_eV": 3.89, "nearest_atoms": ["B -0.62 -0.36 1.85", "Se 0.87 -1.45 2.54", "Se -0.81 1.48 2.53", "B 2.06 -0.38 0.10", "B 0.70 1.97 0.10", "B -1.21 2.01 0.43", "B 1.13 -2.05 0.43", "N -1.50 -0.87 0.82", "N 1.99 1.15 0.07", "N -2.59 1.30 0.16", "N -0.17 -2.89 0.16", "N 3.45 -0.89 0.07", "N 0.95 3.44 0.08", "B -2.66 -0.11 0.38", "B -1.43 -2.25 0.38", "N -1.45 3.50 0.27", "N 2.30 -3.01 0.27", "B 3.52 -2.32 0.14", "B -0.25 4.21 0.14"]}], "lowest_neutral_shapes_of_the_search": [{"method": "r²SCAN+rVV10, roughly, in the small cell", "above_the_lowest_eV": 0.0, "net_spin_μB": 0, "structure": "One Se lies 1.22 Å along the normal and 0.33 Å sideways from a site of N, with 3 B at 1.96, 2.03 and 2.13 Å. One Se lies 1.76 Å along the normal and 0.50 Å sideways from a site of N, with 2 B at 1.99 and 2.09 Å. From it, that site's other neighbours are 1 B at 2.78 Å. The two sites are 2.50 Å apart. Of the host's atoms, these have drawn together: B–B from 2.50 to 1.77 Å. The sheet bends by 0.5 Å across the cell. The Se and the other Se are 3.57 Å apart."}, {"method": "r²SCAN+rVV10, roughly, in the small cell", "above_the_lowest_eV": 1.08, "net_spin_μB": 0, "structure": "One Se lies 2.10 Å along the normal and 0.79 Å sideways from a site of N, with 2 B at 1.98 and 2.11 Å. From it, that site's other neighbours are 1 B at 2.99 Å. One Se lies 1.33 Å along the normal and 0.08 Å sideways from a site of N, with 3 B at 1.97, 1.99 and 2.08 Å. Around a taken site of N, B–B has closed from 2.50 to 2.02 Å. The two sites are 2.50 Å apart. The sheet bends by 0.6 Å across the cell. The Se and the other Se are 3.23 Å apart."}, {"method": "r²SCAN+rVV10, roughly, in the small cell", "above_the_lowest_eV": 1.22, "net_spin_μB": 0, "structure": "One Se lies 1.10 Å along the normal and 0.26 Å sideways from a site of N, with 3 B at 1.96, 2.00 and 2.07 Å. One Se lies 2.30 Å along the normal and 0.71 Å sideways from a site of N, with 1 B at 1.93 Å. From it, that site's other neighbours are 2 B at 3.02 Å. The two sites are 2.50 Å apart. Of the host's atoms, these have drawn together: B–B from 2.50 to 1.82 Å. The sheet bends by 0.7 Å across the cell. The Se and the other Se are 3.06 Å apart."}], "run_times": ["r²SCAN+rVV10 single point in our DFT code (50 atoms): 9 s on 4 vCPUs (AMD EPYC).", "r²SCAN+rVV10 rough relaxations of the search, up to eight in turn, in our DFT code, 15 runs (50 atoms): 65 to 768 s each on 4 vCPUs (AMD EPYC 9755).", "relaxations with a learned potential, and not DFT (50 atoms): 10 s on one shared H100.", "r²SCAN+rVV10 single point in our DFT code, 7 runs (162 atoms): 28 to 126 s each on 16 vCPUs (AMD EPYC, AMD EPYC 9755, Intel Xeon 6975P-C).", "r²SCAN+rVV10 relaxation in our DFT code, 10 runs (162 atoms): 133 to 433 s each on 16 vCPUs (AMD EPYC 9755, Intel Xeon 6975P-C).", "HSE06 single point in our DFT code (162 atoms): 16 s on one H200.", "HSE06 relaxation in our DFT code, 17 runs (162 atoms): 14 to 84 s each on one H100.", "HSE06 search for a lower electronic state in our DFT code, 5 runs (162 atoms): 28 to 42 s each on one H100.", "r²SCAN+rVV10 search for a lower electronic state in our DFT code, 5 runs (162 atoms): 148 to 314 s each on 16 vCPUs (AMD EPYC 9755, Intel Xeon 6975P-C).", "screened hybrid single point in our DFT code (162 atoms): 33 s on one H200.", "screened hybrid single point with a search for a lower electronic state in our DFT code, 5 runs (162 atoms): 39 to 94 s each on one H100.", "rev-vdW-DF2 single point in our DFT code (162 atoms): 27 s on 16 vCPUs (AMD EPYC).", "rev-vdW-DF2 relaxation with a search for a lower electronic state in our DFT code, 5 runs (162 atoms): 159 to 366 s each on 16 vCPUs (AMD EPYC 9755).", "r²SCAN+rVV10 spin–orbit single point in our DFT code (162 atoms): 14 s on one H200.", "r²SCAN+rVV10 spin–orbit single point with a search for a lower electronic state in our DFT code, 5 runs (162 atoms): 11 to 24 s each on one H100."]}